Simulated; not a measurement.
{"material": "amorphous Si₉₃Sr₇ oxynitride with 78% N", "family": "silicate glasses and oxynitrides", "design": {"base": "Si", "second": "Sr", "second_percent": 7, "third": null, "third_percent": 0, "fourth": null, "fourth_percent": 0, "nitrogen": 78}, "nominal_atomic_percent": {"N": 45.34, "O": 12.79, "Si": 38.94, "Sr": 2.93}, "method": "The learned potential PET-MAD-S 1.6 cooled 6 melts of about 99 atoms (starting temperature 3700 to 4000 K) at 81 to 89 K/ps, with its pressure corrected to DFT's, to 45% of their starting temperature, and then to 300 K in a few ps. r²SCAN+rVV10 then relaxed each glass's atoms and volume at 0 K. Springs kept the hot anions from pairing. So fast a quench leaves more disorder than a real glass has, and the composition may really crystallise or unmix. VASP then calculated the cells in r²SCAN+rVV10 at one k-point, without spin. A cell counts as relaxed if no force is over 0.15 eV/Å. A learned potential proposes how the ions follow a strain or a field, and directions in which it slides are pinned. That can leave one cell's modulus a fifth too high. The moduli are Voigt's averages, an upper bound. Neighbours are counted within 1.32 times the cation's usual distance to its three nearest anions, and their means are over the cations. The mean bond length averages each kind of bond's median. The formation energy is from the elements' crystals and molecules, whose runs had their own cutoff and k-meshes, with no correction. The electrons' responses are plain r²SCAN's. The spectrum is of independent electrons on a finer mesh, with the empty bands raised by HSE06's shift. Tauc's line is fitted where α is 30,000 to 200,000 per cm, and no gap is given where it ends well below the cells' lowest transitions. The index is at 633 nm, from ε∞ in a finite field, with that spectrum's dispersion.", "check_against_measurements": {"summary": "Against measurements on dense films and bulk glasses of oxides and oxynitrides, this method's mean error, and its root-mean-square error in a change, were: density 1% low and 5% (45 cases); Young's modulus 18% low and 21% (29 cases); index 1% high and 3% (34 cases); dielectric constant κ 3% low and 37% (76 cases); Tauc gap 13% low and 23% (31 cases, and 1 with no value). Over amorphous materials of all sorts, they were 1% high and 2% for 50 bond lengths, and 1% high and 13% for 53 coordination numbers. No formation energy or thermal conductivity was compared.", "properties": {"density": {"bar": "met", "least_change_taken_as_resolved": "12%"}, "Young's modulus": {"bar": "missed, with an error in a change of 21% (23% among films), against a bar of 11% and 64% for predicting no change", "least_change_taken_as_resolved": "26%"}, "refractive index": {"bar": "missed, with an error in a change of 4.1% among films, against a bar of 3.5% and 19% for predicting no change", "least_change_taken_as_resolved": "7%"}, "dielectric constant κ": {"bar": "missed, with an error in a change of 37% (45% among films), against a bar of 15% and 90% for predicting no change", "least_change_taken_as_resolved": "45%"}, "Tauc gap": {"bar": "missed, with an error in a change of 23%, against a bar of 9% and 39% for predicting no change", "least_change_taken_as_resolved": "26%"}, "mean bond length": {"bar": "missed, with an error in a change of 2.7% among films, against a bar of 2% and 22% for predicting no change", "least_change_taken_as_resolved": "4%"}, "mean coordination number": {"bar": "missed, with an error in a change of 13% (15% among films), against a bar of 10% and 69% for predicting no change", "least_change_taken_as_resolved": "17%"}}}, "density_g_per_cm3": {"mean": 3.111, "standard_error": 0.052, "cells": 6}, "youngs_modulus_gpa": {"mean": 210.95, "standard_error": 10.941, "cells": 6}, "refractive_index": {"mean": 1.922, "standard_error": 0.015, "cells": 4}, "static_dielectric_constant": {"mean": 8.125, "standard_error": 0.351, "cells": 4}, "tauc_gap_ev": {"mean": 4.968, "standard_error": 0.177, "cells": 4}, "mean_coordination": {"mean": 4.245, "standard_error": 0.029, "cells": 6}, "mean_bond_length_angstrom": {"mean": 1.837, "standard_error": 0.005, "cells": 6}, "formation_energy_ev_per_atom": {"mean": -1.489, "standard_error": 0.025, "cells": 6}, "reuss_lower_bound_on_youngs_modulus_gpa": 204.936, "neighbours": {"N": {"Si": {"number": 2.881, "median_distance_angstrom": 1.738}, "Sr": {"number": 0.315, "median_distance_angstrom": 2.722}}, "O": {"Si": {"number": 2.066, "median_distance_angstrom": 1.657}, "Sr": {"number": 0.487, "median_distance_angstrom": 2.646}}, "Si": {"N": {"number": 3.353, "median_distance_angstrom": 1.738}, "O": {"number": 0.677, "median_distance_angstrom": 1.657}}, "Sr": {"N": {"number": 5.0, "median_distance_angstrom": 2.722}, "O": {"number": 2.176, "median_distance_angstrom": 2.646}}}, "spectrum": {"note": "Near and below the gap it includes the defect states that so fast a quench leaves.", "photon_energy_ev": [4.0, 4.5, 5.0, 5.5, 6.0, 6.5, 7.0, 7.5, 8.0], "epsilon_2": [0.005, 0.032, 0.103, 0.197, 0.493, 0.981, 1.573, 2.242, 2.774]}, "notes_on_the_results": {"remarks": ["HSE06's highest filled and lowest empty levels at Γ, which may be a defect's, lie 4.43, 3.49, 4.42, 4.53 eV apart in the cells. It puts the six levels on each side of the gap 0.92 eV further apart, on average, than r²SCAN does.", "Tauc's line is fitted to the cells' mean r²SCAN spectrum of independent electrons, raised by that much, where α is 30,000 to 200,000 cm⁻¹. α first reaches 10,000 cm⁻¹ at 4.95 eV and 100,000 cm⁻¹ at 6.30 eV.", "The cells' own indices are 1.915, 1.883, 1.945, 1.945, and those cells' mean density is 3.091 g/cm³."]}, "run_times": ["melt and quench on the learned potential PET-MAD-S 1.6 (with VASP's single points, to correct its pressure), 6 runs (98 to 101 atoms): 2,548 to 4,538 s each on 4 vCPUs (Intel Xeon).", "r²SCAN+rVV10 relaxation in VASP, 6 runs (98 to 101 atoms): 161 to 359 s each on 16 vCPUs (AMD EPYC, Intel Xeon).", "r²SCAN response to a field in VASP, 4 runs (98 to 100 atoms): 556 to 1,049 s each on 16 vCPUs (AMD EPYC, Intel Xeon).", "r²SCAN+rVV10 force constants in VASP, 4 runs (98 to 100 atoms): 332 to 570 s each on 16 vCPUs (AMD EPYC, Intel Xeon).", "r²SCAN+rVV10 elastic constants in VASP, 6 runs (98 to 101 atoms): 431 to 634 s each on 16 vCPUs (AMD EPYC, Intel Xeon).", "HSE06 levels in VASP, 4 runs (98 to 100 atoms): 94 to 186 s each on 16 vCPUs (AMD EPYC, Intel Xeon).", "r²SCAN optical spectrum in VASP, 4 runs (98 to 100 atoms): 262 to 375 s each on 16 vCPUs (AMD EPYC, Intel Xeon)."]}